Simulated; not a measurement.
{"material": "amorphous In₆₁Si₂₈Sn₁₁ oxide", "nominal_atomic_percent": {"In": 22.63, "O": 62.89, "Si": 10.39, "Sn": 4.08}, "how_its_cells_were_made": "The learned potential PET-MAD-S 1.6 cooled 6 melts of about 98 atoms (starting temperature 3300 to 4000 K) at 72 to 88 K/ps, with its pressure corrected to DFT's, to 45% of their starting temperature, and then to 300 K in a few ps. VASP, in r²SCAN+rVV10 without spin, then relaxed each glass's atoms and volume at 0 K. Springs kept the hot anions from pairing. So fast a quench leaves more disorder than a real glass has, and the composition may really crystallise or unmix.", "cell": "Number 2 of 6. One cell's values scatter about the glass's.", "atoms_in_the_cell": {"In": 22, "O": 61, "Si": 10, "Sn": 4}, "structure": {"method": "A learned potential's quench, last relaxed in r²SCAN+rVV10 by our DFT code.", "cubic_cell_side_angstrom": 10.815, "positions_angstrom": {"In": [[9.21, 4.27, 6.09], [1.3, 2.36, 9.31], [0.22, 4.6, 0.75], [6.67, 6.42, 7.85], [7.95, 5.67, 2.16], [5.82, 3.33, 7.09], [6.22, 8.13, 10.52], [3.56, 4.66, 2.55], [0.69, 5.65, 8.54], [0.42, 2.49, 4.21], [10.71, 7.64, 6.2], [5.26, 9.14, 5.73], [3.48, 8.07, 8.76], [1.45, 9.69, 3.77], [3.81, 5.03, 9.89], [2.57, 4.24, 6.48], [6.3, 8.43, 2.71], [8.39, 10.56, 4.55], [3.07, 10.58, 0.92], [4.35, 0.47, 8.86], [2.69, 7.27, 5.21], [8.36, 2.42, 1.51]], "O": [[0.26, 0.75, 7.83], [1.39, 0.7, 4.98], [5.04, 7.38, 4.28], [6.91, 4.44, 8.55], [3.58, 6.34, 1.33], [4.0, 7.91, 6.73], [10.67, 4.5, 4.57], [9.67, 8.88, 10.56], [10.06, 5.86, 2.26], [3.73, 2.54, 2.46], [1.06, 3.74, 7.75], [3.09, 0.02, 2.98], [8.21, 3.91, 3.16], [0.65, 7.01, 4.23], [8.86, 10.81, 6.51], [5.62, 4.77, 3.48], [7.46, 3.2, 5.83], [9.51, 4.91, 8.03], [4.38, 1.22, 0.16], [2.41, 6.46, 9.34], [10.29, 6.24, 10.27], [2.85, 1.61, 7.98], [8.5, 4.37, 0.59], [10.45, 7.74, 8.24], [7.4, 9.55, 1.02], [5.95, 5.46, 6.07], [9.39, 0.55, 0.69], [10.67, 2.27, 2.17], [1.29, 0.84, 0.37], [2.0, 3.99, 10.55], [7.93, 10.55, 9.48], [6.22, 2.19, 2.01], [6.63, 6.92, 1.31], [4.66, 8.82, 1.46], [8.73, 1.96, 8.16], [9.22, 8.68, 4.91], [8.97, 6.37, 5.95], [10.31, 3.05, 10.23], [3.82, 10.77, 5.84], [4.1, 4.15, 7.89], [7.47, 2.23, 10.28], [1.49, 6.19, 6.6], [6.44, 9.89, 4.2], [5.08, 9.43, 9.36], [2.58, 9.92, 8.56], [2.71, 8.11, 3.19], [7.95, 7.37, 9.31], [7.55, 7.02, 3.82], [0.04, 10.46, 2.56], [1.42, 9.06, 5.82], [2.32, 8.69, 0.62], [2.4, 3.03, 4.77], [6.13, 1.35, 8.14], [7.01, 8.03, 6.37], [10.05, 2.31, 5.91], [1.47, 4.87, 2.6], [3.58, 5.39, 4.81], [8.19, 1.41, 3.48], [5.16, 6.7, 9.3], [4.78, 3.92, 0.57], [5.17, 2.28, 5.06]], "Si": [[4.82, 2.44, 1.2], [8.09, 7.53, 5.23], [5.2, 5.81, 4.7], [3.28, 7.88, 1.66], [7.51, 1.22, 9.02], [0.3, 5.64, 3.47], [0.06, 0.79, 1.43], [8.61, 10.04, 0.08], [9.72, 1.2, 7.05], [9.57, 7.55, 9.59]], "Sn": [[1.96, 0.01, 6.9], [3.51, 1.41, 4.34], [8.6, 3.89, 9.48], [6.75, 2.87, 3.97]]}}, "density": {"method": "The volume that VASP's r²SCAN+rVV10 gave after the learned potential's quench.", "known_error": "It was 4% from the measured density (root mean square) in 45 oxide glasses and dense films.", "g_per_cm3": 5.59}, "thermal_conductivity": {"method": "Calculated by the harmonic theory of Allen and Feldman, in r²SCAN+rVV10 without spin, by our plane-wave PAW DFT code. That relaxed the cell's atoms again at its volume, to 0.003 eV/Å, and found its force constants by perturbation theory, at 500 eV and Γ. They were interpolated to 4×4×4 wavevectors, with the long-ranged forces of the Born charges. A mode's diffusivity sums its couplings to the others by the heat flux, and we gave that sum's delta function a Gaussian's standard deviation of 1.2 meV, which is four spacings of the lower half of the modes. The modes have Bose–Einstein statistics, and the structure is frozen at every temperature. Anharmonicity, the long free paths of sound waves, any electrons' heat and a film's interfaces are left out.", "known_error": "It usually reads low, and it failed its check on films. For about 55 bulk oxide glasses at room temperature, it gave a median 0.8 of the measured value, and 0.65 to 1.1 for eight in ten. About a quarter of those were measured as diffusivities, which we multiplied by our own heat capacities. For 19 oxide and nitride films the median was 0.8 too, but that range was 0.5 to 1.6, and it predicted the changes between one laboratory's films no better than assuming none. In–Zn and In–Ga–Zn oxides read 0.45 to 0.75, and no oxide of Hf or Zr could be checked. Other temperatures are nearly unchecked, and the cold values can be much lower still, as Si₃N₄'s was at 100 K.", "at_300_k_w_per_m_k": 0.627, "along_x_y_and_z_at_300_k_w_per_m_k": [0.635, 0.602, 0.644], "by_temperature_w_per_m_k": {"100 K": 0.367, "150 K": 0.473, "200 K": 0.544, "250 K": 0.592, "300 K": 0.627, "400 K": 0.671, "500 K": 0.696, "600 K": 0.712}}, "dielectric_response": {"method": "Perturbation theory in r²SCAN+rVV10 by our DFT code, on a shifted 2×2×2 mesh, with the ions' part from the harmonic modes at Γ. One soft mode can dominate that part in a cell.", "known_error": "These weren't themselves checked against measurements. In 356 oxide cells both constants were a median 2% above those of a method in VASP, whose static constant erred by about 25% against measured oxides. That one was 1.6 to 1.8 times too high for five of nine films with much La or Zr, and only 0.4 to 0.6 of the four highest measured constants, those of Nb₂O₅, SrTa₂O₆, LaLuO₃ and a bismuth borate.", "electronic_dielectric_constant": 3.67, "static_dielectric_constant": 12.4, "mean_born_charges_e": {"In": 3.24, "O": -1.97, "Si": 3.29, "Sn": 3.92}}, "run_times": ["r²SCAN+rVV10 relaxation, perturbation theory with a field and Allen–Feldman sums in our DFT code (97 atoms): 530 s on 16 vCPUs (AMD EPYC)."]}